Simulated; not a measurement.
{"formula": "ZrO2", "space_group": "P4/n", "property": "relaxed structure and formation energy", "method": {"name": "r²SCAN", "program": "dft", "known_error": "On oxides and halides in our tests, it missed measured formation enthalpies by 0.07 eV per atom and volumes by 1% on average. Its competing phases and elements may have used any of our builds. Put on one zero, their energies agreed within 0.13 meV per atom in nine of ten, but about one magnetic run in fifty ended in another state."}, "notes": ["A learned potential took the relaxation's first steps, and DFT finished it. No distortion of lower symmetry was looked for, except any that an order of spins or orbitals brings, so the crystal may be unstable against one.", "The hull is built from a list of measured and predicted phases of these elements, in the same method. Most of those were relaxed by a learned potential and then loosely by DFT, which in a few left the potential's cell as it was.", "In our tests the cohesive energies of 22 transition metals missed by 0.4 eV per atom on average, and a compound carries its elements' errors in proportion.", "A label such as Zr1 counts that element's sites, in the structure's order.", "The formation energy is relative to ω-Zr (lower in r²SCAN than its usual form) and O₂ molecules.", "The gap in r²SCAN is typically 20 to 30% too narrow, by our tests."], "caution": "Some of these results are doubtful; see the notes after them.", "values": {"formation_energy_eV_per_atom": -3.694, "energy_above_hull_meV_per_atom": 48, "cohesive_energy_eV_per_atom": 7.48, "band_gap_eV": 3.96, "gap_is_direct": false, "least_direct_gap_eV": 4.12, "density_g_per_cm3": 6.23, "volume_Å3_per_atom": 10.95, "magnetic_order": "none", "dimensions_of_bonding": 3, "is_polar": false, "nearest_neighbours_Å": {"Zr–O": 2.09}, "neighbours": {"Zr1": "8 O (4 at 2.14 and 4 at 2.23 Å) [ZrO₈ square antiprism]", "Zr2": "8 O (7 at 2.09 to 2.22 and 1 at 2.75 Å)", "O1": "4 Zr at 2.16 Å", "O2": "4 Zr at 2.19 Å", "O3": "4 Zr at 2.17 to 2.23 Å", "O4": "4 Zr (3 at 2.09 to 2.22 and 1 at 2.75 Å)"}, "shortest_distances_of_other_pairs_Å": {"Zr–Zr": 3.31}, "lowest_mixture_of_other_formulas": [{"formula": "Zr7O13", "space_group": "P-1", "share_of_atoms": 0.952, "formation_energy_eV_per_atom": -3.545, "structure_is_by_analogy": true}, {"formula": "O2", "space_group": "C2/m", "share_of_atoms": 0.048, "formation_energy_eV_per_atom": -0.028, "structure_is_from": "the Materials Project"}], "energy_above_that_mixture_meV_per_atom": -317}, "measured": ["Measured on ZrO2 (phase not stated): band gap 5.8 eV (indirect).", "Measured on ZrO2 (phase not stated): band gap 5.8 eV.", "Measured on ZrO2 (phase not stated): cohesive energy 7.7 eV per atom (heat of atomization, solid oxide).", "Measured on ZrO2 (P21/c): cohesive energy 7.59 eV per atom (atomization enthalpy at 298 K, from measured heats, thermochemical cycle).", "Measured on ZrO2 (phase not stated): density 6.1 g/cm³ (ceramic, hot isostatically pressed).", "Measured on ZrO2 (phase not stated): density 6.1 g/cm³ (ceramic, approximate value).", "Measured on ZrO2 (baddeleyite, P21/c): density 5.82 g/cm³ (mineral).", "Measured on ZrO2 (phase not stated): formation enthalpy -1098.2 kJ/mol.", "Measured on ZrO2 (phase not stated): formation enthalpy -1098.2 kJ/mol, or -3.794 eV/atom.", "Measured on ZrO2 (P21/c): formation enthalpy -1101 kJ/mol, or -3.802 eV per atom (at 298.15 K).", "Measured on ZrO2 (monoclinic, P21/c): smallest direct gap 5.3 eV (electron energy loss spectroscopy).", "Measured on ZrO2 (P21/c): volume 11.72 Å³/atom (diffraction).", "Measured on ZrO2 (P21/c): volume 11.73 Å³/atom (298 K, diffraction)."], "structure": {"origin_choice": 2, "cell": {"a": 8.081, "c": 5.03}, "sites": [["Zr", "2c", 0.25, 0.25, 0.1819], ["Zr", "8g", 0.0751, 0.6177, 0.2458], ["O", "2a", 0.25, 0.75, 0], ["O", "2b", 0.25, 0.75, 0.5], ["O", "8g", 0.0432, 0.1607, 0.9248], ["O", "8g", 0.0462, 0.36, 0.3885]], "relaxed_in": "r²SCAN", "before_relaxation": {"source": "a calculated one from the Materials Project", "space_group": "P4/n", "origin_choice": 2, "cell": {"a": 8.079, "c": 5.03}, "sites": [["Zr", "2c", 0.25, 0.25, 0.1808], ["Zr", "8g", 0.0754, 0.6175, 0.246], ["O", "2a", 0.25, 0.75, 0], ["O", "2b", 0.25, 0.75, 0.5], ["O", "8g", 0.0432, 0.1608, 0.924], ["O", "8g", 0.0458, 0.3594, 0.3878]]}}, "notes_on_the_results": {"notes": ["Through its 8 O, Zr1 shares faces with 4 Zr, edges with 4 Zr, and corners with 4 Zr. Through its 8 O, Zr2 shares a face with 1 Zr, edges with 8 Zr, and corners with 5 Zr.", "The crystal lies 48 meV per atom above another structure of this formula, a measured one (COD 2300296) in space group P2_1/c. That structure has a formation energy of −3.742 eV per atom and 11.8 Å³ per atom, and is listed with 12 atoms in its primitive cell. On its own mesh of k-points, that structure's gap is 4.2 eV in r²SCAN.", "No moments survive from a start with parallel spins.", "The band gap is indirect, from a point near k = (0.25, 0.42, 0) to Z. The least direct gap lies at Z. Here k is in the reciprocal axes of the conventional cell."]}, "run_times": {"relaxation_and_ground_state": ["The learned potential PET-MAD, first guess at the structure, which DFT may not use (30 atoms): 19 s on 4 vCPUs (AMD EPYC).", "r²SCAN single point (30 atoms, 24 k-points, spin-polarised): 20 s on 4 vCPUs (AMD EPYC).", "r²SCAN single point (30 atoms, 128 k-points): 9 s on 16 vCPUs (AMD EPYC).", "r²SCAN relaxation (30 atoms, 24 k-points, 5 steps): 10 s on 16 vCPUs (AMD EPYC).", "r²SCAN single point with band energies, 2 runs (30 atoms, 24 k-points): 9 s (bands at 24 k-points) and 14 s (bands at 42 k-points) on 16 vCPUs (AMD EPYC).", "Together these used 14 vCPU-minutes."]}}